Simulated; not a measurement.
{"formula": "CsAgScCl6", "space_group": "C2", "property": "refractive index and optical absorption", "method": {"name": "r²SCAN+rVV10 by independent particles, moved to HSE06's gap, without excitons, local fields, phonons or spin–orbit coupling", "program": "dft", "known_error": "We have no test on magnets, and in our tests on 54 other crystals with direct gaps over 1.2 eV, it missed the refractive index measured below the gap by 3% on average."}, "notes": ["In a magnet one shift for all transitions is crude, and those within an ion's own shell, which colour many such crystals, are missing.", "The onsets share the error of HSE06's gap. We have no test on such magnets, and in our tests on 44 magnetic insulators of 3d metals HSE06 missed the measured gap by 0.7 eV on average.", "Coordinates of k are in the reciprocal axes of the conventional cell.", "The remaining notes are on the crystal's structure and ground state.", "Without a U, the gap in r²SCAN+rVV10 of a compound with moments on an open d shell can be several times too narrow.", "r²SCAN+rVV10 can choose the wrong magnetic order, or give one to a crystal that really has none."], "caution": "The crystal's structure or ground state is in some doubt; see the notes after the results.", "structure": {"cell": {"a": 6.886, "b": 10.942, "c": 7.696, "beta": 94}, "sites": [["Cs", "2a", 0, 0, 0], ["Ag", "2b", 0, 0.3072, 0.5], ["Sc", "2b", 0, 0.6522, 0.5], ["Cl", "4c", 0.123, 0.4739, 0.6914], ["Cl", "4c", 0.1631, 0.7856, 0.713], ["Cl", "4c", 0.1953, 0.1501, 0.6656]], "relaxed_in": "r²SCAN+rVV10", "starting_structure": "a calculated one from the Alexandria database"}, "values": {"refractive_index_at_long_wavelengths": 1.82, "electronic_permittivity": 3.33, "refractive_index_at_589_nm": 1.95, "refractive_index_at_589_nm_by_polarisation": {"at 37° from a": 1.59, "at 41° from c": 2.01, "along b": 2.19}, "birefringence_at_long_wavelengths": 0.241, "birefringence_at_589_nm": 0.592, "abbe_number": null, "onset_of_direct_absorption_at_1_per_μm_eV": 1.87, "onset_above_band_gap_eV": 0.37, "onset_of_direct_absorption_at_10_per_μm_eV": 2.49, "direct_absorption_at_589_nm_per_μm": 0, "efficiency_of_an_ideal_solar_cell_0.5_μm_thick_by_direct_absorption_percent": 12.0}, "ground_state": {"method": "r²SCAN+rVV10", "program": "dft", "energy_above_hull_meV_per_atom": 76, "magnetic_order": "ferromagnetic", "kind_of_order_is_decided_in_this_method": false}, "notes_on_the_results": {"notes": ["Every transition is moved up by 0.93 eV, which makes the least direct gap 1.87 eV, as in HSE06. The band gap in HSE06 is 1.50 eV, and without a phonon or the flip of a spin nothing is absorbed between the two.", "The transition across r²SCAN+rVV10's least direct gap, at a point near k = (0, 0.78, 0.5), is weak: its Kane energy 2|p|²/m is 0.03 eV, as a mean over polarisations. No transition at that point up to 3.0 eV higher has a mean Kane energy of 1 eV.", "The polarisations' onsets lie close together: their spread, from where one reaches 1 per μm to where all do, is 0.07 eV.", "Up to 9 eV, the mean ε₂, smoothed by 0.1 eV, has 5 peaks, of which the lowest in energy and the most prominent are 2.7 at 2.6 eV, 1.4 at 4.6 eV, 2.5 at 6.0 eV and 3.4 at 8.0 eV.", "The mean index rises by 0.1576 from 656 to 486 nm, for an Abbe number of 6.0, which doesn't count, since the crystal absorbs at or near those wavelengths.", "Sunlight (AM1.5G) offers 29.0 mA/cm² above the band gap of 1.50 eV, of which a film 500 nm thick on a mirror, with no reflection at its front, absorbs 11.1 by direct transitions. With only the radiative loss of a perfect absorber with that gap, a film's efficiency would be 12.0%.", "The remaining notes are on the crystal's structure and ground state.", "The magnetic order is undecided, since the lowest states are too close to rank with confidence.", "The gap depends on the order: in r²SCAN+rVV10 and on the same k-points, another state, with opposed spins and no net moment, has a gap that is 0.05 eV wider."]}, "run_times": {"this_property": ["HSE06 single point with band energies (9 atoms, 24 k-points, bands at 3 k-points, spin-polarised): 77 s on 16 vCPUs (Intel Xeon).", "r²SCAN+rVV10 single point with independent-particle optics (9 atoms, 196 k-points, 97 bands, k·p interpolation between the k-points, spin-polarised): 32 s on 16 vCPUs (AMD EPYC).", "r²SCAN+rVV10 single point with independent-particle optics (9 atoms, 196 k-points, 1 k-point for the optics, 21 empty bands, spin-polarised): 29 s on 16 vCPUs (AMD EPYC).", "Together these used 37 vCPU-minutes."]}}